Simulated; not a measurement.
{"formula": "AgCuAl2Te4", "space_group": "I-4", "property": "Pockels effect", "method": {"name": "r²SCAN perturbation theory for χ⁽²⁾, the Raman tensors and the Born charges, and r²SCAN+rVV10 finite displacements for the vibrations at Γ, in a clamped cell at 0 K and at low optical frequency", "program": "The DFT code, with our own scripts for combining those by Veithen, Gonze and Ghosez's formula", "known_error": "In our tests on ten bulk crystals with gaps over 1.5 eV in r²SCAN, a main entry was typically 16% from the measured one and 0.6 to 1.3 times it, but three or four times off against films of AlN and GaN, and other entries were rougher."}, "notes": ["r is in Voigt's notation, with x, y and z along a, b and c. Symmetry gives the entries that aren't listed, and all change sign in the inverted crystal.", "Each largest value is over all polarisations of the light and directions of the field. The field's sense, which isn't given, is the one that makes r positive, and its parts' signs follow that.", "A field E changes the refractive index n by −n³rE/2.", "Copper's filled 3d levels lie too high in r²SCAN, which often makes the gap far too narrow, so the electrons' response may be several times too large.", "The values leave out spin–orbit coupling.", "The remaining notes are on the crystal's structure and ground state.", "r²SCAN+rVV10 puts Cu's and Ag's filled d levels too high, so such a compound's gap is typically 0.6 to 1.1 eV too narrow, and can close.", "With spin–orbit coupling a gap in r²SCAN+rVV10 is usually too narrow, so it needn't be nearer the real one than the gap without."], "structure": {"cell": {"a": 6.16, "c": 12.05}, "sites": [["Ag", "2a", 0, 0, 0], ["Cu", "2c", 0, 0.5, 0.25], ["Al", "2b", 0, 0, 0.5], ["Al", "2d", 0, 0.5, 0.75], ["Te", "8g", 0.2372, 0.2445, 0.3692]], "relaxed_in": "r²SCAN+rVV10", "starting_structure": "a calculated one from the Open Quantum Materials Database"}, "values": {"largest_r_pm_per_V": 3.46, "largest_n3r_pm_per_V": 80.7, "largest_n3r_over_the_permittivity_along_the_field_pm_per_V": 8.25, "of_the_largest_r": {"light_polarised": "at θ = 53° from z and φ = −40° from x", "field": "at θ = 59° from z and φ = −41° from x", "electrons_part_pm_per_V": 3.02, "ions_part_pm_per_V": 0.44, "clamped_permittivity_along_the_field": 9.78, "vibrations_that_give_most": [{"frequency_cm-1": 158, "part_pm_per_V": 0.17, "kinetic_energy": "51% on Cu and 44% on Te"}, {"frequency_cm-1": 130, "part_pm_per_V": 0.15, "kinetic_energy": "42% on Ag, 41% on Te and 15% on Cu"}, {"frequency_cm-1": 315, "part_pm_per_V": 0.11, "kinetic_energy": "91% on Al"}]}, "r_pm_per_V": {"r41": 3.03, "r63": 2.78, "r51": -0.5, "r13": -0.5}, "electrons_parts_pm_per_V": {"r41": 2.58, "r63": 2.55, "r51": -0.51, "r13": -0.51}, "ions_parts_pm_per_V": {"r41": 0.45, "r63": 0.23, "r51": 0.01, "r13": 0.01}, "refractive_indices_for_light_polarised": {"across c": 2.863, "along c": 2.848}}, "ground_state": {"method": "r²SCAN+rVV10", "program": "dft", "energy_above_hull_meV_per_atom": 7, "magnetic_order": "none"}, "notes_on_the_results": {"notes": ["The electrons' response keeps r²SCAN's own gap, which is about 1.6 eV on its k-mesh, though a mesh can miss the band edges. The cell is clamped, as above its acoustic resonances, so the part that a piezoelectric strain adds is left out.", "The product n³r is largest for about the same light and field as r.", "The ratio of n³r to the clamped permittivity along the field is largest for about the same light and field as r."]}, "run_times": {"this_property": ["r²SCAN DFPT Raman tensors and χ⁽²⁾ with their ground state (8 atoms, 4×4×4 k-mesh, 7×7×7 k-mesh for the density and further k-points of its own for the field's response): 8.0 min on 16 vCPUs (AMD EPYC).", "r²SCAN+rVV10 finite-difference Γ-point phonons with their ground state (8 atoms, 75 k-points): 54 s on 16 vCPUs (AMD EPYC).", "r²SCAN DFPT permittivity and Born charges with their ground state (8 atoms, 75 k-points, 6×6×6 k-mesh for the density and further k-points of its own for the field's response): 44 s on 16 vCPUs (AMD EPYC).", "Together these used 2.6 vCPU-hours."]}}